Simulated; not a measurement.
{"formula": "K2AgVSe4", "space_group": "Fddd", "property": "orbital make-up of the electronic states", "method": {"name": "r²SCAN+rVV10, with Löwdin's projections of the states", "program": "our DFT code", "known_error": "In our tests on 61 crystals, our DFT code and VASP agreed within 0.05 eV on a centre and 1 point on a share nine times in ten, but another choice of orbitals often changes a share by 10 to 60% of itself, and typically moves a centre by 0.1 eV, or by 0.3 for an early metal's d and 0.7 for a metal's p."}, "notes": ["Our DFT code projects the states on free atoms' orbitals, made orthogonal by Löwdin's method, and our own script averages over energy, so counts and shares are approximate.", "A shell's centre is the mean energy of the middle 80% of its filled states, over all its element's atoms, and its marks are the means around their 10% and 90% points. Its count includes its share of the bonds, so a formally empty shell has one too.", "Energies are from the valence-band top, and states are counted down to −12 eV, or −17 for K 3p, V 3d and Se 4p. A shell may have gaps between its marks, so its centre is a mean and needn't be a level. Weight in a distant band can pull a mark far out, and the centre too.", "The shares of the highest filled and the lowest empty state are means over any states that are degenerate with them. Those within 0.3 eV can differ, since a flatter band nearby can outweigh that state.", "The rest of the states lies in shells that aren't named, such as most elements' outer s, or in no orbital, as between the atoms. Most metals' empty p shells aren't projected on, so their neighbours' counts and shares take in part of that weight.", "These states are calculated without spin–orbit coupling, which would split Se 4p.", "The remaining notes are on the crystal's structure and ground state.", "r²SCAN+rVV10 puts Cu's and Ag's filled d levels too high, so such a compound's gap is typically 0.6 to 1.1 eV too narrow, and can close."], "structure": {"origin_choice": 2, "cell": {"a": 5.949, "b": 13.206, "c": 22.789}, "sites": [["K", "16g", 0.125, 0.125, 0.4416], ["Ag", "8a", 0.125, 0.125, 0.125], ["V", "8b", 0.125, 0.125, 0.625], ["Se", "32h", 0.0833, 0.2708, 0.935]], "relaxed_in": "r²SCAN+rVV10", "starting_structure": "a measured one from the Crystallography Open Database"}, "values": {"filled_shells": {"K 3p": {"electrons_per_atom": 6.0, "centre_eV": -13.61, "lower_mark_eV": -13.7, "upper_mark_eV": -13.4}, "Ag 4d": {"electrons_per_atom": 9.7, "centre_eV": -3.92, "lower_mark_eV": -4.6, "upper_mark_eV": -1.7}, "V 3d": {"electrons_per_atom": 3.8, "centre_eV": -2.31, "lower_mark_eV": -5.1, "upper_mark_eV": -1.6}, "Se 4p": {"electrons_per_atom": 4.7, "centre_eV": -2.16, "lower_mark_eV": -4.0, "upper_mark_eV": -0.5}}, "shares_within_0.3_eV_of_the_valence_band_top_percent": {"Se 4p": 84, "Ag 4d": 12, "V 3d": 2, "the rest": 2}, "shares_within_0.3_eV_of_the_conduction_band_bottom_percent": {"V 3d": 69, "Se 4p": 23, "Ag 4d": 2, "the rest": 5}, "shares_of_the_highest_filled_state_percent": {"Se 4p": 85, "Ag 4d": 12, "V 3d": 1, "the rest": 2}, "shares_of_the_lowest_empty_state_percent": {"V 3d": 73, "Se 4p": 15, "Ag 4d": 1, "the rest": 11}}, "ground_state": {"method": "r²SCAN+rVV10", "program": "our DFT code", "energy_above_hull_meV_per_atom": 0, "magnetic_order": "none"}, "notes_on_the_results": {"notes": ["The highest energy at which K 3p holds most of the states is −13.52 eV, and the next band begins 0.45 eV above that."]}, "run_times": {"this_property": ["Our DFT code, r²SCAN+rVV10 single point with density of states (16 atoms, 5×5×5 k-mesh, 11×11×11 k-mesh for the density of states): 92 s on 16 vCPUs (AMD EPYC)."]}}